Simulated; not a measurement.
{"formula": "KCu3O2(AsO4)2", "space_group": "C2/m", "property": "orbital make-up of the electronic states", "method": {"name": "r²SCAN, with Löwdin's projections of the states", "program": "our DFT code", "known_error": "In our tests on 61 crystals, our DFT code and VASP agreed within 0.05 eV on a centre and 1 point on a share nine times in ten, but another choice of orbitals often changes a share by 10 to 60% of itself, and typically moves a centre by 0.1 eV, or by 0.3 for an early metal's d and 0.7 for a metal's p."}, "notes": ["Our DFT code projects the states on free atoms' orbitals, made orthogonal by Löwdin's method, and our own script averages over energy, so counts and shares are approximate.", "A shell's centre is the mean energy of the middle 80% of its filled states, over all its element's atoms, and its marks are the means around their 10% and 90% points. Its count includes its share of the bonds, so a formally empty shell has one too.", "What a shell has below the lowest energy that is counted, as in the 2s bands of N, O and F, is left out, so its count can be short.", "Energies are from the valence-band top, and states are counted down to −12 eV, or −17 for K 3p and As 4s. A shell may have gaps between its marks, so its centre is a mean and needn't be a level. Weight in a distant band can pull a mark far out, and the centre too.", "The shares of the highest filled and the lowest empty state are means over any states that are degenerate with them. Those within 0.3 eV can differ, since a flatter band nearby can outweigh that state.", "The rest of the states lies in shells that aren't named, such as most elements' outer s, or in no orbital, as between the atoms. Most metals' empty p shells aren't projected on, so their neighbours' counts and shares take in part of that weight.", "The remaining notes are on the crystal's structure and ground state.", "r²SCAN can choose the wrong magnetic order, or give one to a crystal that really has none."], "caution": "The crystal's structure or ground state is in some doubt; see the notes after the results.", "values": {"filled_shells": {"K 3p": {"electrons_per_atom": 6.0, "centre_eV": -11.65, "lower_mark_eV": -11.7, "upper_mark_eV": -11.6}, "Cu 3d": {"electrons_per_atom": 9.1, "centre_eV": -2.9, "lower_mark_eV": -5.7, "upper_mark_eV": -0.9}, "As 4s": {"electrons_per_atom": 0.5, "centre_eV": -9.17, "lower_mark_eV": -9.6, "upper_mark_eV": -6.1}, "As 4p": {"electrons_per_atom": 1.2, "centre_eV": -5.24, "lower_mark_eV": -7.1, "upper_mark_eV": -2.4}, "O 2p": {"electrons_per_atom": 4.9, "centre_eV": -3.4, "lower_mark_eV": -6.7, "upper_mark_eV": -1.1}}, "shares_within_0.3_eV_of_the_valence_band_top_percent": {"Cu 3d": 58, "O 2p": 39, "As 4p": 1, "the rest": 3}, "shares_within_0.3_eV_of_the_conduction_band_bottom_percent": {"O 2p": 51, "Cu 3d": 42, "the rest": 6}, "shares_of_the_highest_filled_state_percent": {"Cu 3d": 59, "O 2p": 38, "the rest": 3}, "shares_of_the_lowest_empty_state_percent": {"O 2p": 47, "Cu 3d": 46, "As 4s": 1, "the rest": 6}, "other_spins_edge_below_the_valence_band_top_eV": 0.17, "other_spins_edge_above_the_conduction_band_bottom_eV": 0.11, "top_and_bottom_have_opposite_spins": true}, "structure": {"cell": {"a": 9.906, "b": 5.949, "c": 7.931, "beta": 115.65}, "sites": [["K", "2a", 0, 0, 0], ["Cu", "2c", 0, 0, 0.5], ["Cu", "4f", 0.25, 0.25, 0.5], ["As", "4i", 0.4429, 0, 0.238], ["O", "4i", 0.2073, 0, 0.5988], ["O", "4i", 0.2939, 0, 0.282], ["O", "4i", 0.3894, 0, 0.0045], ["O", "8j", 0.0467, 0.2596, 0.3349]], "relaxed_in": "r²SCAN", "starting_structure": "a calculated one from the Materials Project"}, "ground_state": {"method": "r²SCAN", "program": "our DFT code", "energy_above_hull_meV_per_atom": 104, "magnetic_order": "ferromagnetic", "kind_of_order_is_decided_in_this_method": false}, "notes_on_the_results": {"notes": ["The highest energy at which K 3p holds most of the states is −11.55 eV, and the next band begins 1.70 eV above that.", "The remaining notes are on the crystal's structure and ground state.", "Started from a learned potential's guess instead, DFT relaxes the crystal into another form, with space group C2/m and 13.32 Å³ per atom, which is 8 meV per atom lower.", "Another structure of this formula, one from the Materials Project in space group C2/m too but with its atoms arranged differently, lies 8 meV per atom below the crystal.", "Without a U, the gap in r²SCAN of a compound with moments on an open d shell can be several times too narrow."]}, "run_times": {"this_property": ["Our DFT code, r²SCAN single point with density of states (16 atoms, 7×7×7 k-mesh, 12×12×12 k-mesh for the density of states, spin-polarised): 1.9 min on 16 vCPUs (AMD EPYC)."]}}